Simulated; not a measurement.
{"formula": "HfTiCSe", "space_group": "P6_3mc", "property": "relaxed structure and formation energy", "method": {"name": "r²SCAN", "program": "dft", "known_error": "On compounds other than oxides and halides in our tests, it missed measured formation enthalpies by 0.06 eV per atom and volumes by 1.6% on average. Its competing phases and elements may have used any of our builds. Put on one zero, their energies agreed within 0.13 meV per atom in nine of ten, but about one magnetic run in fifty ended in another state."}, "notes": ["A learned potential took the relaxation's first steps, and DFT finished it. No distortion of lower symmetry was looked for, except any that an order of spins or orbitals brings, so the crystal may be unstable against one.", "The values with spin–orbit coupling rest on a further run, with no atom moved. All the others leave it out.", "The hull is built from a list of measured and predicted phases of these elements, in the same method. Most of those were relaxed by a learned potential and then loosely by DFT, which in a few left the potential's cell as it was.", "In our tests the cohesive energies of 22 transition metals missed by 0.4 eV per atom on average, and a compound carries its elements' errors in proportion.", "The states at the Fermi level are averaged over about 0.1 eV.", "Our list of phases has no other structure of this formula, so none was compared."], "structure": {"cell": {"a": 3.362, "c": 12.003}, "sites": [["Hf", "2b", "1/3", "2/3", 0], ["Ti", "2b", "1/3", "2/3", 0.3121], ["C", "2a", 0, 0, 0.401], ["Se", "2b", "1/3", "2/3", 0.6618]], "relaxed_in": "r²SCAN", "before_relaxation": {"source": "a calculated one from the Open Quantum Materials Database", "space_group": "P6_3mc", "cell": {"a": 3.362, "c": 12.052}, "sites": [["Hf", "2b", "1/3", "2/3", 0], ["Ti", "2b", "1/3", "2/3", 0.3122], ["C", "2a", 0, 0, 0.4011], ["Se", "2b", "1/3", "2/3", 0.6621]]}}, "values": {"formation_energy_eV_per_atom": -1.252, "energy_above_hull_meV_per_atom": 12, "cohesive_energy_eV_per_atom": 6.55, "band_gap_eV": 0.0, "states_at_fermi_level_per_eV_per_atom": 0.24, "unenhanced_sommerfeld_coefficient_mJ_per_K2_per_mol_of_atoms": 0.56, "density_g_per_cm3": 8.97, "volume_Å3_per_atom": 14.68, "magnetic_order": "none", "formation_energy_with_spin_orbit_eV_per_atom": -1.25, "band_gap_with_spin_orbit_eV": 0.0, "states_at_fermi_level_with_spin_orbit_per_eV_per_atom": 0.23, "dimensions_of_bonding": 3, "is_polar": true, "nearest_neighbours_Å": {"Ti–C": 2.21, "Hf–C": 2.28, "Ti–Se": 2.65}, "neighbours": {"Hf": "3 C at 2.28 Å, 3 Se at 2.75 Å, 3 Ti at 2.98 Å and 6 Hf at 3.36 Å [HfC₃Se₃ octahedron, angles 76 to 95°]", "Ti": "3 C at 2.21 Å, 3 Se at 2.65 Å, 3 Hf at 2.98 Å and 6 Ti at 3.36 Å [TiC₃Se₃ octahedron, angles 79 to 99°]", "C": "3 Ti at 2.21 Å and 3 Hf at 2.28 Å", "Se": "3 Ti at 2.65 Å and 3 Hf at 2.75 Å"}, "lowest_mixture_of_other_formulas": [{"formula": "Hf2CSe", "space_group": "P6_3/mmc", "share_of_atoms": 0.5, "formation_energy_eV_per_atom": -1.307, "structure_is_by_analogy": true}, {"formula": "Ti2CSe", "space_group": "P6_3/mmc", "share_of_atoms": 0.5, "formation_energy_eV_per_atom": -1.22, "structure_is_by_analogy": true}], "energy_above_that_mixture_meV_per_atom": 12}, "notes_on_the_results": {"notes": ["Through its 3 C and 3 Se, Hf shares a face with 1 Ti, edges with 6 Hf and 3 Ti, and corners with 9 Ti. Through its 3 C and 3 Se, Ti shares a face with 1 Hf, edges with 3 Hf and 6 Ti, and corners with 9 Hf.", "The formation energy is relative to hcp Hf, ω-Ti (lower in r²SCAN than its usual form), graphite and trigonal Se.", "No lower state came from starting with parallel spins.", "Its electrons could fill whole bands, but these overlap the next by at least 0.79 eV."]}, "run_times": {"relaxation_and_ground_state": ["The learned potential PET-MAD, first guess at the structure, which DFT may not use (8 atoms): 11 s on 4 vCPUs (AMD EPYC).", "r²SCAN single point, 5 runs (8 atoms): from 9 s (363 k-points, light settings) to 17 s (1,125 k-points) on 4 vCPUs (AMD EPYC), summing to 66 s.", "r²SCAN relaxation (8 atoms, 363 k-points, 6 steps): 16 s on 4 vCPUs (AMD EPYC).", "r²SCAN relaxation (8 atoms, 1,125 k-points, 4 steps): 7 s on 16 vCPUs (AMD EPYC).", "r²SCAN single point with band energies (8 atoms, 576 k-points, bands at 180 k-points): 24 s on 4 vCPUs (AMD EPYC).", "r²SCAN single point with density of states (8 atoms, 243 k-points, 1,944-point k-mesh for the density of states): 15 s on 4 vCPUs (AMD EPYC).", "r²SCAN+SOC single point with density of states (8 atoms, 243 k-points, 1,944-point k-mesh for the density of states): 24 s on 16 vCPUs (AMD EPYC).", "Together these used 17 vCPU-minutes."]}}